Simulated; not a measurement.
{"formula": "ZrWMo", "space_group": "Imma", "property": "surface energy and work function", "of": {"face": "(1 0 1)", "termination": "half a plane of Mo, with Zr at 0.55 Å beneath it as cut"}, "method": {"name": "r²SCAN on a slab", "program": "dft", "known_error": "In our r²SCAN tests, work functions were 0.2 eV too low on average and up to 0.7 (37 faces of 16 crystals), and five elements' mean surface energies within 21% of measurement; compounds' are untested."}, "notes": ["The surface stress is rough: in our test on one face of a metal, it went from 0.8 to 1.9 N/m with the mesh and the thickness.", "The cut leaves half of one plane on each side, and a face that ends in a whole plane can have very different values.", "The cut breaks 19.9 Zr–Mo (3.15 to 3.16 Å), 15.9 Zr–W (3.15 Å), 11.9 Zr–Zr (3.29 to 3.31 Å), 7.9 W–Mo (2.69 Å) and 4.0 Mo–Mo (2.68 Å) bonds per nm², for the two new faces together.", "The slab is bare and stoichiometric. A learned potential (PET-OMat) chose its cut and starting positions, from which r²SCAN relaxed it. A reconstruction may have been missed, and no other thickness was tried.", "The values leave out spin–orbit coupling."], "values": {"surface_energy_J_per_m2": 3.0, "work_function_eV": 3.03, "tensile_surface_stress_averaged_over_directions_N_per_m": 2.0, "outer_atoms_move_out_from_slab_middle_A": {"Mo": -0.28}}, "structure": {"cell": {"a": 5.362, "b": 5.405, "c": 7.611}, "sites": [["Zr", "4e", 0, 0.25, 0.625], ["W", "4a", 0, 0, 0], ["Mo", "4c", 0.25, 0.25, 0.25]], "relaxed_in": "r²SCAN", "starting_structure": "a calculated one from the Materials Project", "slab": {"atoms": 48, "thickness_A": 17.5, "surface_cell": {"a": 5.41, "b": 9.31, "gamma": 90.0}}}, "ground_state": {"method": "r²SCAN", "program": "dft", "energy_above_hull_meV_per_atom": 4, "magnetic_order": "none"}, "notes_on_the_results": {"notes": ["Another cut of this face gives 3.05 J/m², as the mean of its two sides."]}, "run_times": {"this_property": ["The learned potential PET-OMat, first guess at the structure, which DFT may not use (6 atoms): 5 s on 4 vCPUs (AMD EPYC).", "The learned potential PET-OMat, screening and relaxations of candidate slabs, 3 runs (at most 112 atoms): from 39 s (1 face) to 2.0 min (12 faces) on 16 vCPUs, summing to 3.5 min.", "r²SCAN relaxation in a fixed cell, 6 runs (cell with vacuum): from 57 s (48 atoms, 28 k-points, 6 steps) to 3.8 min (24 atoms, 49 k-points, 6 steps) on 16 vCPUs, summing to 13 min.", "r²SCAN single point, 10 runs: from 24 s (6 atoms, 1,815 k-points) to 2.8 min (48 atoms, 66 k-points, cell with vacuum) on 16 vCPUs, summing to 12 min.", "r²SCAN single point (48 atoms, 66 k-points, cell with vacuum): 6 s on one H100 GPU.", "r²SCAN single point (12 atoms, 900 k-points): 84 s on 4 vCPUs (Intel Xeon Platinum 8488C).", "Together these used 7.7 vCPU-hours and 6 s of an H100.", "These runs were for 6 cuts of its faces together."]}}